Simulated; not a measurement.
{"formula": "CsK2F3", "space_group": "P-3m1", "property": "electric field gradients and quadrupole couplings", "method": {"name": "r²SCAN", "program": "dft", "known_error": "In our tests on 74 crystals, 83 quadrupole couplings of various elements lay typically 10% from the measured ones, and within 25% four times in five, though small ones can be far off."}, "notes": ["The gradients are for atoms at rest. Vzz is the tensor's principal value of largest size. A coupling is the size of eQVzz/h, for the isotope's tabulated quadrupole moment Q (Stone, IAEA, INDC(NDS)-0833, 2021). A site's number counts its element's sites in the structure's order.", "The remaining notes are on the crystal's structure and ground state.", "The gap of a halide in r²SCAN is typically 25 to 35% too narrow, by our tests."], "structure": {"cell": {"a": 3.918, "c": 9.649}, "sites": [["Cs", "1a", 0, 0, 0], ["K", "2d", "1/3", "2/3", 0.3477], ["F", "1b", 0, 0, 0.5], ["F", "2d", "1/3", "2/3", 0.8048]], "relaxed_in": "r²SCAN", "starting_structure": "a calculated one from the Open Quantum Materials Database"}, "values": {"sites": {"Cs": {"Vzz_1e21_V_per_m2": -10.3, "asymmetry": 0.0, "isotope": "133Cs", "quadrupole_coupling_size_MHz": 0.852, "highest_NQR_line_MHz": 0.183}, "K": {"Vzz_1e21_V_per_m2": 1.12, "asymmetry": 0.0, "Vzz_axis": "along c", "isotope": "39K", "quadrupole_coupling_size_MHz": 1.64, "highest_NQR_line_MHz": 0.819}, "F1": {"Vzz_1e21_V_per_m2": -0.29, "asymmetry": 0.0}, "F2": {"Vzz_1e21_V_per_m2": 0.029, "asymmetry": 0.0}}}, "ground_state": {"method": "r²SCAN", "program": "dft", "energy_above_hull_meV_per_atom": 20, "magnetic_order": "none"}, "run_times": {"this_property": ["r²SCAN single point with electric field gradients (6 atoms, 400 k-points): 9 s on 4 vCPUs (Intel Xeon)."]}}